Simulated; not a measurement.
{"material": "amorphous Sb₅₂Se₂₁Te₁₄S₁₃", "family": "selector and phase-change alloys", "design": {"base": "Sb", "second": "Te", "second_percent": 14, "third": "Se", "third_percent": 21, "fourth": "S", "fourth_percent": 13}, "nominal_atomic_percent": {"S": 13.0, "Sb": 52.0, "Se": 21.0, "Te": 14.0}, "method": "One cell of this glass, which learned potentials quenched from the melt and DFT then relaxed. One cell's values scatter about the glass's. The melts were cooled under a load, which was chosen to bring six trial glasses near their measured densities. So fast a quench leaves more disorder than a real glass has, and the composition may really crystallise or unmix. The cells were relaxed in r²SCAN+rVV10 at one k-point, without spin, first by VASP and then more tightly by our DFT code, which moved this cell's atoms by up to 0.13 Å. The density, the neighbours, the spectrum and HSE06's levels are our DFT code's, of the cells as it left them. The moduli, the formation energy and any dielectric constant are VASP's, of the cells as VASP had left them. A cell counts as relaxed if no force is over 0.15 eV/Å. A learned potential proposes how the ions follow a strain or a field, and directions in which it slides are pinned. That can leave one cell's modulus a fifth too high. The moduli are Voigt's averages, an upper bound. Neighbours are counted within 0.4 Å of the sum of their covalent radii but not across four-membered rings, and their means are over the atoms. The mean bond length averages each kind of bond's median. The formation energy is from the elements' crystals and molecules, whose runs had their own cutoff and k-meshes, with no correction. The electrons' responses are plain r²SCAN's. The spectrum is our DFT code's, of independent electrons on a 2×2×2 mesh, with the empty bands raised by HSE06's shift. Tauc's line is fitted where α is 100,000 to 400,000 per cm. The index is at 1550 nm, from that spectrum alone. The index leaves out the defects' absorption, below the Tauc gap or under 0.25 eV in r²SCAN. From that cut up to the foot of the range of Tauc's fit, or to 0.2 eV above the cut if that is higher, ε₂ is capped by a curve of Tauc's form, (1 − cut/E)², which is scaled to meet the spectrum there, so that ε₂ falls to zero with no step. That shape is a choice. The cut, and the share of ε₂ that the cap keeps, are the whole glass's. A nearly gapless cell's index can be a fifth from the others'. In plain r²SCAN this cell's gap is 0.29 eV at Γ, but 0.17 eV on the spectrum's mesh, so a gap at Γ overstates its band gap.", "check_against_measurements": {"summary": "Against measurements on chalcogenide films and glasses, this method's mean error, and its root-mean-square error in a change, were: density 3% low and 4% (32 cases, and 1 with no value); Young's modulus 14% low and 20% (32 cases); index 7% high and 11% (18 cases); dielectric constant κ 4% high and 24% (8 cases, and 2 with no value); Tauc gap 22% low and 29% (27 cases). Over amorphous materials of all sorts, they were 1% high and 2% for 50 bond lengths, and 1% high and 13% for 53 coordination numbers. Between like materials the Tauc gap did no better than predicting no change. There were too few cases to judge dielectric constant κ. No formation energy or thermal conductivity was compared. The check didn't have the cap on the spectrum, or our DFT code's relaxation, spectra and levels, so the errors with those are untested.", "properties": {"density": {"bar": "met", "least_change_taken_as_resolved": "10%"}, "Young's modulus": {"bar": "missed, with an error in a change of 20%, against a bar of 13% and 44% for predicting no change", "least_change_taken_as_resolved": "22%"}, "refractive index": {"bar": "missed, with an error in a change of 11%, against a bar of 3.5% and 22% for predicting no change", "least_change_taken_as_resolved": "13%"}, "mean bond length": {"bar": "missed, with an error in a change of 2.7% among films, against a bar of 2% and 22% for predicting no change", "least_change_taken_as_resolved": "4%"}, "mean coordination number": {"bar": "missed, with an error in a change of 13% (15% among films), against a bar of 10% and 69% for predicting no change", "least_change_taken_as_resolved": "17%"}}, "failed": {"Tauc gap, between like materials": "an error in a change of 29%, against a bar of 9% and 24% for predicting no change"}}, "atoms_in_the_cell": {"S": 13, "Sb": 52, "Se": 21, "Te": 14}, "density_g_per_cm3": 5.502, "youngs_modulus_gpa": null, "mean_coordination": 2.7, "mean_bond_length_angstrom": 2.745, "formation_energy_ev_per_atom": -0.073, "refractive_index": 4.487, "tauc_gap_ev": 0.542, "bulk_modulus_gpa": null, "shear_modulus_gpa": null, "hse06_gap_between_levels_at_gamma_ev": 0.442, "failures": ["It gave no response to a field. The electrons didn't reach self-consistency."], "structure_from_the_learned_potential": {"cubic_cell_side_angstrom": 14.395, "positions_angstrom": {"S": [[13.036, 5.073, 2.802], [5.488, 12.879, 4.517], [5.969, 6.292, 0.711], [3.092, 2.879, 4.566], [14.308, 10.603, 13.043], [9.251, 4.156, 2.468], [0.902, 7.849, 5.818], [12.554, 7.912, 11.093], [4.765, 0.069, 7.726], [11.296, 11.804, 10.783], [12.973, 5.46, 7.067], [9.705, 6.388, 8.5], [2.396, 1.158, 1.63]], "Sb": [[10.438, 4.925, 0.478], [10.096, 1.113, 13.838], [1.188, 10.309, 5.949], [11.755, 7.891, 5.328], [14.242, 8.461, 2.289], [1.531, 9.979, 0.464], [6.286, 9.554, 10.166], [3.632, 10.531, 7.605], [7.181, 10.161, 14.272], [6.481, 12.993, 0.295], [4.251, 3.452, 9.95], [0.469, 8.972, 11.283], [6.236, 4.183, 13.735], [0.098, 13.97, 8.847], [5.664, 2.572, 7.547], [4.16, 4.08, 2.663], [11.848, 3.48, 4.292], [11.476, 1.578, 11.108], [1.347, 4.545, 4.876], [12.575, 5.47, 11.453], [4.923, 9.334, 12.689], [4.248, 6.593, 6.517], [11.476, 8.997, 13.918], [10.096, 11.541, 12.912], [14.144, 14.328, 3.969], [0.472, 4.314, 1.269], [11.388, 8.504, 8.141], [0.17, 0.372, 0.706], [11.423, 4.648, 8.784], [9.065, 7.533, 0.148], [4.359, 13.569, 10.513], [7.504, 1.682, 4.924], [6.054, 7.155, 3.062], [9.192, 6.544, 5.47], [0.768, 2.512, 11.675], [3.586, 1.151, 13.884], [8.904, 6.941, 11.72], [10.443, 10.371, 4.576], [12.433, 12.334, 7.645], [9.396, 0.225, 9.601], [0.523, 6.834, 8.075], [7.587, 8.043, 7.355], [13.024, 13.494, 11.474], [7.996, 2.746, 9.262], [10.954, 0.714, 7.247], [13.816, 6.688, 0.017], [2.986, 12.49, 3.031], [8.107, 13.898, 12.514], [13.012, 11.76, 4.908], [7.169, 11.174, 3.795], [8.993, 1.627, 2.266], [6.141, 12.59, 7.035]], "Se": [[13.696, 10.171, 8.409], [13.395, 2.819, 14.138], [6.102, 4.769, 4.257], [12.02, 9.858, 1.916], [2.145, 4.815, 7.445], [2.759, 3.537, 13.137], [1.955, 13.544, 5.195], [12.987, 1.889, 8.836], [1.316, 14.322, 12.768], [6.205, 5.541, 7.822], [11.522, 1.238, 3.063], [2.413, 1.675, 9.693], [5.725, 8.919, 5.766], [6.619, 12.25, 10.025], [8.798, 3.9, 13.076], [0.602, 12.188, 1.805], [2.803, 10.018, 3.836], [8.823, 9.505, 10.969], [5.594, 10.04, 1.965], [8.585, 7.833, 3.216], [0.57, 5.085, 10.643]], "Te": [[1.882, 7.338, 13.222], [2.688, 6.524, 3.132], [8.884, 12.629, 2.066], [6.171, 1.834, 11.476], [2.236, 11.739, 9.757], [6.092, 1.931, 1.202], [4.039, 12.14, 13.086], [9.4, 3.13, 6.531], [13.968, 2.141, 5.759], [8.663, 13.673, 5.886], [9.457, 10.521, 7.352], [3.428, 8.052, 8.921], [6.157, 6.615, 11.432], [11.776, 13.284, 0.136]]}}, "structure_relaxed_by_dft": {"cubic_cell_side_angstrom": 14.543, "positions_angstrom": {"S": [[13.095, 5.061, 2.781], [5.498, 13.217, 4.535], [5.971, 6.171, 0.863], [3.194, 3.026, 4.49], [14.525, 10.611, 13.279], [9.292, 4.184, 2.485], [1.147, 7.934, 5.907], [12.742, 7.94, 11.277], [4.776, 0.099, 7.841], [11.47, 11.812, 10.988], [13.146, 5.666, 7.087], [9.911, 6.56, 8.648], [2.376, 1.184, 1.577]], "Sb": [[10.536, 4.908, 0.491], [10.296, 1.071, 14.094], [1.242, 10.392, 6.082], [11.86, 8.243, 5.493], [14.359, 8.415, 2.323], [1.576, 10.001, 0.596], [6.423, 9.62, 10.372], [3.655, 10.536, 7.766], [7.245, 10.268, 14.483], [6.515, 13.059, 0.236], [4.313, 3.454, 10.016], [0.508, 9.0, 11.488], [6.301, 4.324, 13.834], [0.05, 14.109, 8.931], [5.821, 2.483, 7.662], [4.348, 4.338, 2.597], [11.925, 3.525, 4.34], [11.582, 1.458, 11.131], [1.419, 4.605, 4.869], [12.788, 5.476, 11.462], [5.011, 9.363, 12.86], [4.365, 6.496, 6.56], [11.606, 9.077, 14.092], [10.192, 11.601, 13.087], [14.266, 14.436, 3.953], [0.444, 4.302, 1.322], [11.356, 8.759, 8.329], [0.178, 0.43, 0.64], [11.614, 4.793, 8.761], [9.257, 7.538, 0.132], [4.347, 13.494, 10.784], [7.509, 1.906, 4.957], [6.057, 7.48, 3.223], [9.387, 6.764, 5.296], [0.856, 2.56, 11.722], [3.637, 1.167, 14.009], [9.073, 6.928, 11.862], [10.503, 10.677, 4.72], [12.575, 12.416, 7.725], [9.498, 0.118, 9.604], [0.632, 6.952, 8.131], [7.717, 7.952, 7.356], [13.186, 13.547, 11.554], [8.077, 2.652, 9.499], [10.987, 0.818, 7.253], [14.005, 6.664, 0.04], [2.948, 12.617, 3.01], [8.259, 14.04, 12.717], [13.149, 11.895, 4.976], [7.116, 11.422, 3.869], [9.057, 1.677, 2.273], [6.153, 12.856, 6.985]], "Se": [[13.896, 10.259, 8.442], [13.57, 2.81, 14.272], [6.126, 5.053, 4.401], [12.174, 9.887, 1.944], [2.099, 4.832, 7.485], [2.822, 3.561, 13.188], [1.964, 13.793, 5.133], [13.057, 1.858, 8.897], [1.34, 14.495, 12.853], [6.337, 5.49, 7.927], [11.486, 1.215, 3.253], [2.451, 1.715, 9.739], [5.785, 8.816, 5.776], [6.613, 12.33, 10.206], [8.869, 3.971, 13.217], [0.601, 12.288, 1.769], [2.859, 10.174, 3.886], [8.971, 9.539, 11.134], [5.601, 10.246, 2.013], [8.567, 8.24, 3.321], [0.636, 5.141, 10.662]], "Te": [[1.918, 7.357, 13.393], [2.659, 6.639, 3.08], [8.819, 12.775, 2.091], [6.175, 1.798, 11.522], [2.232, 11.748, 9.842], [6.076, 2.026, 1.161], [3.95, 12.081, 13.251], [9.494, 3.249, 6.628], [14.092, 2.136, 5.709], [8.623, 14.042, 5.93], [9.33, 10.62, 7.389], [3.555, 8.016, 8.996], [6.31, 6.665, 11.549], [11.881, 13.36, 0.137]]}}, "structure_as_vasp_had_left_it": {"cubic_cell_side_angstrom": 14.543, "positions_angstrom": {"S": [[13.082, 5.067, 2.77], [5.499, 13.23, 4.533], [5.948, 6.121, 0.879], [3.221, 3.024, 4.524], [14.529, 10.63, 13.274], [9.298, 4.165, 2.488], [1.144, 7.921, 5.913], [12.731, 7.954, 11.298], [4.77, 0.084, 7.834], [11.445, 11.817, 10.959], [13.151, 5.664, 7.106], [9.903, 6.544, 8.657], [2.365, 1.191, 1.602]], "Sb": [[10.548, 4.887, 0.493], [10.287, 1.064, 14.065], [1.212, 10.386, 6.076], [11.87, 8.227, 5.476], [14.374, 8.433, 2.331], [1.59, 10.015, 0.587], [6.428, 9.613, 10.36], [3.632, 10.558, 7.753], [7.246, 10.264, 14.493], [6.513, 13.056, 0.237], [4.287, 3.446, 10.021], [0.503, 9.014, 11.478], [6.282, 4.315, 13.813], [0.056, 14.103, 8.927], [5.809, 2.518, 7.654], [4.385, 4.347, 2.587], [11.906, 3.52, 4.325], [11.582, 1.47, 11.137], [1.437, 4.587, 4.866], [12.782, 5.482, 11.488], [4.994, 9.409, 12.851], [4.347, 6.484, 6.561], [11.621, 9.083, 14.09], [10.175, 11.587, 13.06], [14.275, 14.427, 3.959], [0.45, 4.308, 1.33], [11.372, 8.721, 8.323], [0.157, 0.429, 0.669], [11.618, 4.778, 8.78], [9.273, 7.528, 0.14], [4.382, 13.573, 10.683], [7.516, 1.884, 4.968], [6.046, 7.518, 3.254], [9.394, 6.743, 5.263], [0.829, 2.546, 11.763], [3.624, 1.171, 14.03], [9.064, 6.905, 11.865], [10.488, 10.661, 4.719], [12.565, 12.408, 7.724], [9.5, 0.12, 9.593], [0.627, 6.954, 8.15], [7.733, 7.933, 7.344], [13.175, 13.539, 11.551], [8.077, 2.665, 9.49], [11.018, 0.822, 7.252], [14.003, 6.675, 0.045], [2.968, 12.625, 3.019], [8.243, 14.027, 12.693], [13.143, 11.878, 4.97], [7.134, 11.451, 3.882], [9.058, 1.648, 2.269], [6.144, 12.819, 7.004]], "Se": [[13.894, 10.244, 8.435], [13.562, 2.826, 14.264], [6.137, 5.067, 4.418], [12.189, 9.908, 1.944], [2.106, 4.837, 7.5], [2.807, 3.571, 13.209], [1.97, 13.782, 5.152], [13.068, 1.862, 8.884], [1.307, 14.496, 12.869], [6.31, 5.471, 7.952], [11.49, 1.193, 3.248], [2.436, 1.686, 9.762], [5.79, 8.822, 5.772], [6.637, 12.333, 10.146], [8.865, 3.982, 13.205], [0.607, 12.309, 1.768], [2.845, 10.172, 3.875], [8.973, 9.532, 11.139], [5.608, 10.253, 2.034], [8.572, 8.253, 3.313], [0.625, 5.142, 10.67]], "Te": [[1.918, 7.371, 13.39], [2.668, 6.637, 3.068], [8.859, 12.77, 2.091], [6.163, 1.787, 11.518], [2.242, 11.76, 9.857], [6.073, 2.017, 1.147], [4.0, 12.157, 13.2], [9.504, 3.252, 6.642], [14.091, 2.144, 5.702], [8.629, 14.025, 5.955], [9.335, 10.585, 7.402], [3.562, 8.034, 8.995], [6.286, 6.685, 11.559], [11.882, 13.356, 0.111]]}}, "notes_on_the_results": {"why_null": "Values of youngs_modulus_gpa, bulk_modulus_gpa and shear_modulus_gpa that aren't known to be sound are left out."}, "run_times": ["melt and quench on a learned NEP in LAMMPS, and an anneal on PET-MAD-S 1.6, 6 runs (100 atoms): 1,055 to 1,164 s each on 4 vCPUs (AMD EPYC).", "r²SCAN+rVV10 relaxation in our DFT code, 5 runs (100 atoms): 125 to 154 s each on 8 vCPUs (AMD EPYC).", "r²SCAN optical spectrum and HSE06 levels in our DFT code, 5 runs (100 atoms): 119 to 294 s each on 16 vCPUs (AMD EPYC, Intel Xeon)."]}